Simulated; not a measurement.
{"formula": "YBO2Se", "space_group": "Cmc2_1", "property": "point defect", "of": {"defect": "Mg on Y's site"}, "method": {"name": "DD-RSH-CAM supercell at one k-point, with the atoms held where r²SCAN left them after a search in PBEsol, and corrected for its size", "program": "VASP 6.6.1, with our DFT code for the band gap and the permittivities, and pydefect 0.10.1 for the correction", "known_error": "Four deep acceptors' levels were 0.4 to 1.2 eV deeper than measured."}, "notes": ["Charges from +1 to −1 were calculated, in a supercell of 50 atoms whose images lie 9.7 Å apart. There, at one mean-value k-point, away from Γ, VASP relaxed ten defect structures with PBEsol, and then, with r²SCAN, the best at each charge that the defect held. A relaxation stops, often at its first step in the second functional, once it is predicted to gain under 4 meV more in the first or 8 meV in the second, and that gain is counted. One that runs out of steps may have up to 50 meV left. The size correction (after Kumagai and Oba) uses a static permittivity of 6.2 to 11.4 by axis.", "Only the nearest neighbours are listed, so longer bonds may be left out.", "In our tests on nine oxides of Zn, Cd or main-group metals, DD-RSH-CAM's gap was always wider than the measured one, by 0.7 eV on average. So this gap may be too wide, and levels may lie nearer one edge or both than is given.", "The remaining notes are on the crystal's structure and ground state.", "The gap in r²SCAN is typically 20 to 30% too narrow, by our tests."], "structure": {"cell": {"a": 5.635, "b": 16.49, "c": 4.18}, "sites": [["Y", "4a", 0, 0.1805, 0], ["B", "4a", 0, 0.0403, 0.4118], ["O", "4a", 0, 0.0315, 0.0808], ["O", "4a", 0, 0.116, 0.5155], ["Se", "4a", 0, 0.31, 0.5076]], "relaxed_in": "r²SCAN", "starting_structure": "a calculated one from the Open Quantum Materials Database"}, "values": {"host_band_gap_eV": 4.31, "stable_charges": [0, -1], "further_charges_may_be_stable": true, "transition_levels": [{"charges": "0/-1", "above_valence_band_eV": 1.03, "below_conduction_band_eV": 3.28}]}, "ground_state": {"method": "r²SCAN", "program": "our DFT code", "energy_above_hull_meV_per_atom": 0, "magnetic_order": "none"}, "notes_on_the_results": {"notes": ["VASP then ran DD-RSH-CAM on three of the defect's structures and on the perfect cell, with the atoms held. Those are the states that were stable in r²SCAN or might become so, and the hybrid hasn't tested any other charge. The valence-band top is the perfect cell's highest level, moved by r²SCAN's step from its k-point to the true top, and the gap of 4.3 eV is DD-RSH-CAM's by our DFT code. DD-RSH-CAM's share of exact exchange falls from 100% at short range to 25% at long range, which is the inverse of the crystal's electronic permittivity, and is half way between at 0.4 Å.", "As the Fermi level rises through the gap, the defect's charge goes from 0 to −1. (0/−1) lies 1.03 eV above the valence-band top and 3.28 eV below the conduction-band bottom. No positive state was found to be stable in the gap (but no starting structure put a second hole into the first one's distortion).", "Counting from the valence-band top, the study from r²SCAN's energies, in HSE06's gap of 3.3 eV, has (0/−1) at 0.91 eV. That puts (0/−1) 2.37 eV below HSE06's conduction-band bottom. That study's energy at a charge of 0 isn't plain r²SCAN's, whose self-interaction tends to spread a carrier. The trapped hole's energy is taken from its orbital, as calculated in the same structure without that carrier.", "At a charge of −1, it has 3 O at 2.06 to 2.48 Å and 3 Se at 2.77 to 2.94 Å, where Y had 3 O at 2.29 to 2.48 Å and 4 Se at 2.82 to 3.01 Å (of which 1 Se is now 3.33 Å away). At a charge of 0, with one unpaired electron and 71% of the atoms' spin on one Se, it has 3 O at 1.98 to 2.46 Å and 3 Se at 2.76 to 2.96 Å, where Y had 3 O at 2.29 to 2.48 Å and 4 Se at 2.82 to 3.01 Å (of which 1 Se is now 3.85 Å away), and lies 0.4 Å off the site.", "With self-interaction taken out, the study in r²SCAN traps a hole 0.91 eV from the valence-band top, at a charge of 0. Methods can differ by half an eV or more on such a carrier, even on one structure."]}, "run_times": {"this_property": ["Our DFT code, r²SCAN DFPT permittivity and Born charges with their ground state (10 atoms, 48 k-points, further k-points of its own for the field's response): 17 s on 16 vCPUs (AMD EPYC).", "Our DFT code, RPA@r²SCAN dielectric matrix at one q-point with its ground state (10 atoms, 6 k-points, 810 empty bands, 150 eV screening cutoff): 30 s on 16 vCPUs (AMD EPYC).", "Our DFT code, DD-RSH-CAM single point (10 atoms, 48 k-points): 9.9 min on 16 vCPUs (AMD EPYC).", "Our DFT code, DD-RSH-CAM's screened stand-in single point with band energies (10 atoms, 48 k-points, bands at 2 k-points): 11 min on 16 vCPUs (AMD EPYC).", "Our DFT code, r²SCAN single point (10 atoms, 48 k-points): 8 s on 4 vCPUs (AMD EPYC).", "Our DFT code, HSE06 single point with band energies (10 atoms, 48 k-points, bands at 2 k-points): 8.1 min on 16 vCPUs (AMD EPYC).", "Our DFT code, r²SCAN single point with band energies (10 atoms, 105 k-points, bands at 4 k-points): 11 s on 4 vCPUs (AMD EPYC).", "Our DFT code, r²SCAN DFPT Γ-point phonons, permittivity and Born charges with their ground state (10 atoms, 48 k-points, further k-points of its own for the field's response): 30 s on 16 vCPUs (AMD EPYC).", "pydefect, finite-size charge corrections, 21 runs: 2 to 4 s each on 4 vCPUs, summing to 57 s.", "Its runs, timed or not, include those on the perfect crystal, and the semilocal search for the defect's structures."]}}